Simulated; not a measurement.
{"formula": "K3Lu2As3", "space_group": "P2_1/m", "property": "orbital make-up of the electronic states", "method": {"name": "r²SCAN+rVV10, with Löwdin's projections of the states", "program": "our DFT code", "known_error": "In our tests on 61 crystals, our DFT code and VASP agreed within 0.05 eV on a centre and 1 point on a share nine times in ten, but another choice of orbitals often changes a share by 10 to 60% of itself, and typically moves a centre by 0.1 eV, or by 0.3 for an early metal's d and 0.7 for a metal's p."}, "notes": ["Our DFT code projects the states on free atoms' orbitals, made orthogonal by Löwdin's method, and our own script averages over energy, so counts and shares are approximate.", "A shell's centre is the mean energy of the middle 80% of its filled states, over all its element's atoms, and its marks are the means around their 10% and 90% points. Its count includes its share of the bonds, so a formally empty shell has one too.", "Energies are from the valence-band top, and states are counted down to −12 eV, or −17 for K 3p, Lu 5d, As 4s and As 4p. A shell may have gaps between its marks, so its centre is a mean and needn't be a level. Weight in a distant band can pull a mark far out, and the centre too.", "The shares of the highest filled and the lowest empty state are means over any states that are degenerate with them. Those within 0.3 eV can differ, since a flatter band nearby can outweigh that state.", "The rest of the states lies in shells that aren't named, such as most elements' outer s, or in no orbital, as between the atoms. Most metals' empty p shells aren't projected on, so their neighbours' counts and shares take in part of that weight.", "The d shell of Lu is wide enough to take in part of the neighbours' states, so its weight in the filled states can be too high.", "r²SCAN puts Lu's filled 4f levels too high, so their centre is too shallow.", "These states are calculated without spin–orbit coupling, which would split Lu 4f."], "caution": "The crystal's structure or ground state is in some doubt; see the notes after the results.", "values": {"filled_shells": {"K 3p": {"electrons_per_atom": 6.0, "centre_eV": -14.49, "lower_mark_eV": -14.7, "upper_mark_eV": -14.2}, "Lu 5d": {"electrons_per_atom": 2.0, "centre_eV": null, "lower_mark_eV": null, "upper_mark_eV": -0.8}, "Lu 4f": {"electrons_per_atom": 14.0, "centre_eV": -4.63, "lower_mark_eV": -4.7, "upper_mark_eV": -4.6}, "As 4s": {"electrons_per_atom": 1.6, "centre_eV": -9.54, "lower_mark_eV": -10.4, "upper_mark_eV": -8.5}, "As 4p": {"electrons_per_atom": 4.3, "centre_eV": -1.38, "lower_mark_eV": -2.9, "upper_mark_eV": -0.6}}, "shares_within_0.3_eV_of_the_valence_band_top_percent": {"As 4p": 89, "Lu 5d": 4, "Lu 4f": 1, "the rest": 6}, "shares_within_0.3_eV_of_the_conduction_band_bottom_percent": {"Lu 5d": 80, "As 4p": 8, "As 4s": 2, "the rest": 10}, "shares_of_the_highest_filled_state_percent": {"As 4p": 93, "As 4s": 1, "Lu 5d": 1, "Lu 4f": 1, "the rest": 5}, "shares_of_the_lowest_empty_state_percent": {"Lu 5d": 80, "As 4p": 5, "As 4s": 2, "the rest": 13}}, "structure": {"cell": {"a": 7.471, "b": 6.903, "c": 10.988, "beta": 107.67}, "sites": [["K", "2e", 0.0799, 0.25, 0.4158], ["K", "2e", 0.1192, 0.25, 0.0449], ["K", "2e", 0.6523, 0.25, 0.6294], ["Lu", "4f", 0.3848, 0.502, 0.8276], ["As", "2e", 0.1082, 0.25, 0.7208], ["As", "2e", 0.4896, 0.25, 0.3172], ["As", "2e", 0.6551, 0.25, 0.9799]], "relaxed_in": "r²SCAN+rVV10", "starting_structure": "a calculated one from the Open Quantum Materials Database"}, "ground_state": {"method": "r²SCAN+rVV10", "program": "our DFT code", "energy_above_hull_meV_per_atom": 129, "magnetic_order": "none"}, "notes_on_the_results": {"notes": ["Part of Lu 5d lies far down, among the s bands, which pull its lower mark down to −9.0 eV, and can pull its centre too, which comes out at −2.29 eV, so neither is given as a value.", "The highest energy at which K 3p holds most of the states is −14.18 eV, and the next band begins 3.50 eV above that.", "The remaining notes are on the crystal's structure and ground state.", "The crystal's relaxation moved far from the starting structure.", "At its size, the gap in r²SCAN+rVV10 is typically 20 to 40% too narrow, by our tests, and can be under half the real one."]}, "run_times": {"this_property": ["Our DFT code, r²SCAN+rVV10 single point with density of states (16 atoms, 60 k-points, 384-point k-mesh for the density of states): 5.1 min on 16 vCPUs (Intel Xeon)."]}}